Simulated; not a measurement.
{"formula": "RaPb3Br8", "space_group": "Pm-3m", "property": "effective masses", "method": {"name": "r²SCAN+rVV10 without spin–orbit coupling or phonons, as the bare bands' conductivity masses, averaged over each edge's carriers at 300 K", "program": "The DFT code and BoltzTraP2 26.3.1", "known_error": "Without spin–orbit coupling, masses in compounds of Tl, Pb, Bi, Po or At can be far off, and in our tests on two lead chalcogenides were about four times the measured ones or more."}, "notes": ["The distance to the next band is the least at one k-point, among the states within 0.1 eV of the edge.", "Spin–orbit coupling on its heavy atoms can change the masses markedly.", "Spin–orbit coupling splits a degenerate valence top, and in our tests on nine cubic crystals made the holes' density-of-states mass 1.8 times lighter.", "The remaining notes are on the crystal's structure and ground state.", "Nearly all the compounds of Ra from which the hull is built are copies of like elements' compounds, so a missing competing phase is likelier than usual.", "Without spin–orbit coupling, the gap in r²SCAN+rVV10 of a halide of Tl or Pb is typically about 10% too narrow.", "With spin–orbit coupling a gap in r²SCAN+rVV10 is usually too narrow, so it needn't be nearer the real one than the gap without."], "caution": "Some of these results are doubtful; see the notes after them.", "values": {"electron_mass_mₑ": 0.4, "electron_density_of_states_mass_mₑ": 0.96, "effective_density_of_conduction_states_at_300_K_per_cm3": 2.3e+19, "conduction_bottom_at": "X", "distance_to_the_next_conduction_band_eV": 0.75, "hole_mass_mₑ": 1.4, "hole_density_of_states_mass_mₑ": 4.8, "effective_density_of_valence_states_at_300_K_per_cm3": 2.6e+20, "valence_top_at": "Γ", "distance_to_the_next_valence_band_eV": 0.0}, "structure": {"cell": {"a": 7.449}, "sites": [["Ra", "1a", 0, 0, 0], ["Pb", "3c", 0, 0.5, 0.5], ["Br", "8g", 0.2579, 0.2579, 0.2579]], "relaxed_in": "r²SCAN+rVV10", "starting_structure": "a guess, made by putting other elements into another crystal's structure, with its cell estimated from like compounds, by learned potentials and a fit to DFT's volumes"}, "ground_state": {"method": "r²SCAN+rVV10", "program": "dft", "energy_above_hull_meV_per_atom": 55, "magnetic_order": "none"}, "notes_on_the_results": {"notes": ["Two bands meet at the valence top, to within 5 meV.", "With spin–orbit coupling the conduction bottom is at Γ, so the electrons' masses may differ from these.", "The remaining notes are on the crystal's structure and ground state.", "The crystal's relaxation began in space group R-3m with 12 atoms in the primitive cell, and ended within 0.03 Å of the higher symmetry of space group Pm-3m.", "The crystal's strongest bonds, judged by their lengths, formed layers before its relaxation, and now form a three-dimensional network."]}, "run_times": {"this_property": ["r²SCAN+rVV10 single point with band energies, 2 runs (12 atoms, 3×3×3 k-mesh): 29 s (bands at 1 k-point) and 41 s (bands at 23 k-points) on 4 vCPUs (Intel Xeon).", "r²SCAN+rVV10 single point with band energies, 5 runs (12 atoms, 3×3×3 k-mesh): from 16 s (bands at 252 k-points) to 88 s (bands at 138 k-points) on 16 vCPUs, summing to 4.4 min.", "BoltzTraP2, band interpolation and Boltzmann transport (12 atoms, 12 bands, 636 irreducible k-points): 10 s on 4 vCPUs (AMD EPYC).", "Together these used 76 vCPU-minutes."]}}